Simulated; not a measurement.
{"formula": "Y2IrAgGa4", "space_group": "Amm2", "property": "Mössbauer parameters", "of": {"nucleus": "193Ir"}, "method": {"name": "r²SCAN", "program": "dft", "known_error": "These runs use's own PAW data, which differ from the ground state's."}, "notes": ["Spin–orbit coupling is left out, which can move the gradients at and beside Ir. In our tests it moved some heavy elements' by next to nothing, and Bi's in Bi₂Se₃ by over half."], "structure": {"cell": {"a": 6.626, "b": 4.389, "c": 10.216}, "sites": [["Y", "2a", 0, 0, 0], ["Y", "2b", 0.5, 0, 0.1731], ["Ir", "2a", 0, 0, 0.2877], ["Ag", "2b", 0.5, 0, 0.8829], ["Ga", "4c", 0.1915, 0, 0.7134], ["Ga", "4c", 0.3, 0, 0.4568]], "relaxed_in": "r²SCAN", "starting_structure": "a calculated one from the Open Quantum Materials Database"}, "values": {"sites": {"Ir": {"isomer_shift_mm_per_s": -0.06, "quadrupole_splitting_mm_per_s": 1.98, "Vzz_1e21_V_per_m2": 12.2, "asymmetry": 0.57, "Vzz_axis": "along a"}}}, "ground_state": {"method": "r²SCAN", "program": "dft", "energy_above_hull_meV_per_atom": 42, "magnetic_order": "none"}, "notes_on_the_results": {"notes": ["The parameters are for atoms at rest. Velocities are for the γ ray of 73 keV. The splitting has the sign of eQVzz, for the ground level's tabulated quadrupole moment Q of +751 mb (Stone, IAEA, INDC(NDS)-0833, 2021).", "By Löwdin's projections in the DFT code, Ir's d orbitals hold 8.08 electrons, and dxy + dx²−y² − (dxz + dyz)/2 − dz² is +0.10, with z along the axis of Vzz. These counts move charge from anions to cations, so they compare only between sites with like neighbours, and to about 0.03 electron. A positive imbalance makes Vzz more positive, but uneven p orbitals, which aren't counted, often outweigh it.", "The isomer shift is against Ir metal, from the density at the nucleus by a straight line that is fitted to the measured shifts of 7 sites. So few sites make the known error itself unsure, and five of them are complex ions, which we calculated in salts of our own choice."]}, "run_times": {"this_property": ["r²SCAN single point with electric field gradients (8 atoms, 2,560 k-points): 4.0 min on 4 vCPUs (Intel Xeon).", "r²SCAN single point with electric field gradients on a coarser k-mesh as a check (8 atoms, 1,350 k-points): 66 s on 4 vCPUs (Intel Xeon).", "r²SCAN single point (8 atoms, 600 k-points): 35 s on 4 vCPUs (AMD EPYC).", "Together these used 23 vCPU-minutes."]}}